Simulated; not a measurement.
{"formula": "Hg2GeO4", "space_group": "Fddd", "property": "point defect", "of": {"defect": "V on Ge's site"}, "method": {"name": "r²SCAN+rVV10 supercell at one k-point, searched from several starting structures in PBEsol, relaxed in VASP, given its energies by single points in our DFT code, corrected for its size, and set against HSE06's band edges", "program": "VASP 6.6.1 for the supercells' structures, with our DFT code for their energies, our DFT code for the band edges and the permittivity, and pydefect 0.10.1 for the correction", "known_error": "Twenty-nine levels of Ti to Cu, nearly all in tetrahedral semiconductors, were 0.2 eV from measured ones on average, but both in gaps of over 3.5 eV were 0.8 too high; formation energies were 0.5 eV off for Schottky and Frenkel pairs, nearly all in halides, and a like calculation of neutral oxygen vacancies was 0.8 eV off. All those tests but the oxygen vacancies' had VASP's energies for the supercells, and not our DFT code's. The cells weren't relaxed again in our DFT code, which would usually change the energies only slightly."}, "notes": ["Charges from +1 to −1 were calculated, in a supercell of 56 atoms whose images lie 10.2 Å apart. There, at one mean-value k-point, away from Γ, VASP relaxed twelve defect structures with PBEsol, and then, with r²SCAN+rVV10, the best at each charge that the defect held. A relaxation stops, often at its first step in the second functional, once it is predicted to gain under 4 meV more in the first or 8 meV in the second, and that gain is counted. One that runs out of steps may have up to 50 meV left. The size correction (after Kumagai and Oba) uses a static permittivity of 8.8 to 14.6 by axis.", "Where V has a partly filled d or f shell, its levels are less sure, since r²SCAN misplaces such a shell.", "Only the nearest neighbours are listed, so longer bonds may be left out.", "The remaining notes are on the crystal's structure and ground state.", "The gap in r²SCAN+rVV10 is typically 20 to 30% too narrow, by our tests."], "caution": "Some of these results are doubtful; see the notes after them.", "values": {"host_band_gap_eV": 2.29, "stable_charges": [1, 0], "transition_levels": [{"charges": "+1/0", "above_valence_band_eV": 2.24, "below_conduction_band_eV": 0.04, "kind": "shallow donor"}], "formation_energy_with_fermi_level_at_valence_band_top_eV": {"+1": -1.86, "0": 0.38}, "formation_energy_with_fermi_level_in_mid_gap_eV": -0.72, "growth_for_these_energies": {"chemical_potentials_from_elements_at_0_K_eV": {"V": -6.99, "Ge": -3.93}, "in_equilibrium_with": ["the phases into which the crystal would decompose, in its place", "solid GeO₂ from the Materials Project", "solid HgO from the Materials Project", "solid Hg₆Ge₂O₇ (structure by analogy)", "solid Hg₂VO₄ from the Materials Project"]}}, "structure": {"origin_choice": 2, "cell": {"a": 6.639, "b": 10.483, "c": 11.529}, "sites": [["Hg", "16f", 0.125, 0.4512, 0.125], ["Ge", "8a", 0.125, 0.125, 0.125], ["O", "32h", 0.0187, 0.268, 0.4584]], "relaxed_in": "r²SCAN+rVV10", "starting_structure": "a measured one from the Crystallography Open Database"}, "ground_state": {"method": "r²SCAN+rVV10", "program": "our DFT code", "energy_above_hull_meV_per_atom": 18, "magnetic_order": "none"}, "notes_on_the_results": {"notes": ["Aligned by the mean electrostatic potential, HSE06's valence-band top lies 0.64 eV below r²SCAN+rVV10's, and its conduction-band bottom 0.28 eV above r²SCAN+rVV10's, whose gap is 1.37 eV with the supercell's settings. These values leave out spin–orbit coupling, which hardly changes the ground state's gap. Unless it is said below, a deep level stays put while those edges move, so its depth changes by that edge's shift.", "The formation energies and levels are from single points in our DFT code with r²SCAN+rVV10, at the same k-point, on the structures that VASP relaxed: the perfect cell's and the defect's at a charge of +1. The elements' energies are our DFT code's too, as the chemical potentials are. The structures, the spins, the orbitals that decide which states count and the band masses are VASP's. So are r²SCAN's own gap and band edges above.", "The level (+1/0) is shallow: no deeper state of its electron was found by a search that began in PBEsol, and a hydrogen-like model with a calculated band mass of 0.4 free-electron masses binds it by roughly 0.045 eV.", "At a charge of +1, it has 4 O at 1.72 Å, where Ge had 4 O at 1.76 Å.", "By these energies the crystal can't form from O₂ at 1000 K and 1 bar (−1.10 eV for O), so, of the growths that its competing phases allow, the one that needs the least of that gas is taken, whether or not it is the best. These energies put the crystal 18 meV per atom above its competing phases of other formulas, which is within the functional's error, so it is taken as level with them, which narrows the chemical potentials' range or fixes them.", "With the Fermi level less than 1.86 eV above the valence-band top its energy is below zero, so it would form until it had pushed the Fermi level back.", "The remaining notes are on the crystal's structure and ground state.", "Learned potentials relaxed some other structures of this formula and put them higher, and DFT didn't calculate them, so one may still be lower."]}, "run_times": {"this_property": ["Our DFT code, r²SCAN single point, 2 runs (14 atoms): 8 s (45 k-points) and 15 s (6×6×6 k-mesh) on 4 vCPUs (AMD EPYC).", "Our DFT code, r²SCAN single point with band energies, 3 runs (14 atoms): from 8 s (45 k-points, bands at 12 k-points) to 14 s (45 k-points, bands at 58 k-points) on 4 vCPUs (AMD EPYC), summing to 33 s.", "Our DFT code, HSE06 single point with band energies (14 atoms, 105 k-points, bands at 3 k-points): 2.0 min on 16 vCPUs (AMD EPYC).", "Our DFT code, r²SCAN DFPT Γ-point phonons, permittivity and Born charges with their ground state (14 atoms, 5×5×5 k-mesh, further k-points of its own for the field's response): 86 s on 16 vCPUs (AMD EPYC).", "pydefect, finite-size charge corrections, 11 runs: 1 to 3 s each on 4 vCPUs (AMD EPYC), summing to 22 s.", "Our DFT code, r²SCAN+rVV10 single point, 2 runs (56 atoms, 1 k-point): 25 s (charged cell) and 44 s on 4 vCPUs (Intel Xeon).", "Our DFT code, r²SCAN+rVV10 single point with band energies (14 atoms, 105 k-points, bands at 4 k-points): 27 s on 4 vCPUs (Intel Xeon).", "Its runs, timed or not, include those on the perfect crystal, and any on an element, but not those behind its hull of competing phases."]}}